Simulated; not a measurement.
{"formula": "Tl2O", "space_group": "R-3m", "property": "relaxed structure and ground state", "method": {"name": "r²SCAN0", "program": "dft", "in_general": "The crystal is relaxed with density functional theory in a plane-wave PAW code, using r²SCAN0, a hybrid of r²SCAN with a quarter of exact exchange, with spin. DFT starts from a learned potential's guess (PET-MAD or PET-OMat) where that lies near the starting structure, and from the starting structure too where the guess goes far. A few collinear magnetic orders are tried wherever a moment survives, and the relaxation keeps the starting symmetry unless such an order lowers it. All this is at 0 K, for perfectly ordered crystals, without zero-point energy, spin–orbit coupling, a Hubbard U or long-range dispersion forces. Here r²SCAN relaxes each crystal first and searches its magnetic orders. r²SCAN0 then relaxes it again on a coarser k-mesh, and its energy is corrected to the usual mesh by the change that r²SCAN shows between the two. In HSE06, where we tested it, that leaves an error of about 2 meV per atom in an insulator, and up to 20 in a metal. Where both functionals give a crystal no moments and a gap of over 0.15 eV, and r²SCAN shows that the coarser mesh displaces its structure, that is corrected in the same way.", "caveats": ["Here k is in the reciprocal axes of the conventional cell. r²SCAN0 is meant for wide gaps. In our tests, those that it put under 5 eV were 0.8 eV too wide on average.", "Spin–orbit coupling, which is left out, may narrow this gap. In our tests on 202 insulators with thallium, pooled over methods from PBE and r²SCAN to hybrids and G₀W₀, it took 0.15 eV off the gap in the median, and up to 1.0."]}, "values": {"volume_Å3_per_atom": 23.54, "density_g_per_cm3": 9.99, "formation_energy_eV_per_atom": -0.601, "band_gap_eV": 1.94, "least_direct_gap_eV": 2.01, "magnetic_order": "none"}, "structure": {"cell": {"a": 3.513, "c": 39.637}, "sites": [["Tl", "6c", 0, 0, 0.121], ["Tl", "6c", 0, 0, 0.2881], ["O", "6c", 0, 0, 0.4165]], "relaxed_in": "r²SCAN0", "starting_structure": "a measured one from the Crystallography Open Database", "before_relaxation": {"space_group": "R-3m", "cell": {"a": 3.516, "c": 37.84}, "sites": [["Tl", "6c", 0, 0, 0.123], ["Tl", "6c", 0, 0, 0.29], ["O", "6c", 0, 0, 0.417]]}}, "measured": ["Measured at an unlisted temperature: a = 3.516 Å and c = 37.840 Å (Sabrowsky, Zeitschrift für anorganische und allgemeine Chemie 381, 266, 1971; COD 1528007). The relaxed volume is 4.6% larger. In the measured cell, the relaxed fractional coordinates put every atom within 0.08 Å of its measured place."], "notes_on_the_results": {"notes": ["Relaxed Tl₂O: space group R-3m, 6 atoms in the primitive cell, 23.54 Å³ per atom, 9.99 g/cm³", "Neighbours: Tl1 has 3 O at 2.52 Å [TlO₃ trigonal pyramid]. Tl2 has 3 O at 2.52 Å [TlO₃ trigonal pyramid]. O has 6 Tl at 2.52 Å [OTl₆ octahedron]. The shortest Tl–Tl distance is 3.51 Å.", "The strongest bonds, judged by their lengths, form layers, and the shortest contact between those is Tl–Tl at 4.12 Å.", "Formation energy: −0.601 eV per atom, from hcp Tl (space group P6_3/mmc) and O₂ molecules.", "Magnetism: no moments.", "r²SCAN had relaxed the crystal to 23.82 Å³ per atom.", "Band gap (r²SCAN0): 1.94 eV, indirect, from a point near k = (0.05, 0.43, 0.94) to a point near k = (0.49, 0, 0.21). At their nearest, the two edges' k-points lie 0.22 Å⁻¹ apart. The least direct gap is 2.01 eV, at a point near k = (0, 0.47, 0.45). Spin–orbit coupling, which is left out, may narrow this gap. In our tests on 202 insulators with thallium, pooled over methods from PBE and r²SCAN to hybrids and G₀W₀, it took 0.15 eV off the gap in the median, and up to 1.0. On this structure r²SCAN's gap is 0.91 eV, and its least direct gap is 1.00 eV. Here k is in the reciprocal axes of the conventional cell. r²SCAN0 is meant for wide gaps. In our tests, those that it put under 5 eV were 0.8 eV too wide on average."]}, "run_times": {"this_calculation": ["r²SCAN single point, 3 runs (6 atoms): from 7 s (49 k-points) to 13 s (392 k-points) on 4 vCPUs (AMD EPYC), summing to 29 s.", "r²SCAN relaxation, 2 runs (6 atoms): 8 s (289 k-points, 4 steps) and 22 s (128 k-points, 6 steps) on 4 vCPUs (AMD EPYC).", "r²SCAN0 relaxation (6 atoms, 49 k-points, 5 steps): 35 s on 16 vCPUs (Intel Xeon).", "r²SCAN single point with band energies, 6 runs (6 atoms, 196 k-points): from 5 s (bands at 25 k-points) to 12 s (bands at 52 k-points) on 4 vCPUs (AMD EPYC), summing to 48 s.", "r²SCAN0 single point (6 atoms, 128 k-points): 10 s on 16 vCPUs (Intel Xeon).", "r²SCAN0 single point with band energies (6 atoms, 128 k-points, bands at 4 k-points): 31 s on 16 vCPUs (Intel Xeon).", "Together these used 27 vCPU-minutes."]}}